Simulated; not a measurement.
{"formula": "Au2F5", "space_group": "C2/c", "property": "electric field gradients and quadrupole couplings", "method": {"name": "r²SCAN", "program": "dft", "known_error": "These runs use the DFT code's usual PAW data, as the ground state did."}, "notes": ["The gradients are for atoms at rest. Vzz is the tensor's principal value of largest size. A coupling is the size of eQVzz/h, for the isotope's tabulated quadrupole moment Q (Stone, IAEA, INDC(NDS)-0833, 2021). A site's number counts its element's sites in the structure's order.", "Spin–orbit coupling is left out, which can move the gradients at and beside Au. In our tests it moved some heavy elements' by next to nothing, and Bi's in Bi₂Se₃ by over half.", "The gradients are those of the magnetic state, whose order, uneven filling of the orbitals or slight distortion can give a site a gradient or an asymmetry that the structure's symmetry forbids. Where it makes a site's atoms differ, the largest is given. An NQR line leaves out the hyperfine field of that order, which would split it.", "The remaining notes are on the crystal's structure and ground state.", "The ground state's band edges weren't searched for again with spin–orbit coupling, so its gap with that may be too wide. The ground state's two gaps alone don't show whether spin–orbit coupling has inverted the bands.", "r²SCAN can choose the wrong magnetic order, or give one to a crystal that really has none."], "caution": "The crystal's structure or ground state is in some doubt; see the notes after the results.", "values": {"sites": {"Au": {"Vzz_1e21_V_per_m2": -17.2, "asymmetry": 0.74, "Vzz_axis": "at 82° to its shortest bond (to F)", "isotope": "197Au", "quadrupole_coupling_size_MHz": 228, "highest_NQR_line_MHz": 124}, "F1": {"Vzz_1e21_V_per_m2": 26.9, "asymmetry": 0.22}, "F2": {"Vzz_1e21_V_per_m2": 24.3, "asymmetry": 0.04}, "F3": {"Vzz_1e21_V_per_m2": 18.9, "asymmetry": 0.64}}}, "structure": {"cell": {"a": 12.997, "b": 4.54, "c": 8.016, "beta": 111.67}, "sites": [["Au", "8f", 0.1539, 0.2287, 0.2928], ["F", "4e", 0, 0.3837, 0.25], ["F", "8f", 0.1258, 0.0952, 0.9288], ["F", "8f", 0.1878, 0.4217, 0.6637]], "relaxed_in": "r²SCAN", "starting_structure": "a calculated one from the Alexandria database"}, "ground_state": {"method": "r²SCAN", "program": "dft", "energy_above_hull_meV_per_atom": 80, "magnetic_order": "antiferromagnetic"}, "notes_on_the_results": {"notes": ["By Löwdin's projections in the DFT code, Au's d orbitals hold 9.02 electrons, and dxy + dx²−y² − (dxz + dyz)/2 − dz² is −0.71, with z along the axis of Vzz. These counts move charge from anions to cations, so they compare only between sites with like neighbours, and to about 0.03 electron. A positive imbalance makes Vzz more positive, but uneven p orbitals, which aren't counted, often outweigh it.", "The gradient at Au is less sure than the known error says. Those of linear gold(I) were 11 to 38% too small, and those of square-planar gold(III) up to 1.9 mm/s off, most of all where the measured one is near zero.", "The remaining notes are on the crystal's structure and ground state.", "The crystal's relaxation moved far from the starting structure.", "Another structure of this formula, one built by analogy with a form of Ag₂F₅, in space group P-1, lies 59 meV per atom below the crystal.", "In r²SCAN, a gap as narrow as this crystal's is often half the real one, or less."]}, "run_times": {"this_property": ["r²SCAN single point with electric field gradients (28 atoms, 240 k-points, spin-polarised): 1.8 min on 16 vCPUs (Intel Xeon).", "r²SCAN single point (28 atoms, 240 k-points, spin-polarised): 2.2 min on 16 vCPUs (Intel Xeon).", "Together these used 64 vCPU-minutes."]}}